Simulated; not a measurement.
{"formula": "Zn7Al3", "space_group": "C2/m", "property": "optical response and colour of a metal", "method": {"name": "r²SCAN", "program": "dft", "known_error": "In our tests on 21 metals, its reflectance near 633 nm missed the measured one by 4 percentage points in the median, but by 19 to 28 in copper, TiN and AuAl₂, and in an earlier test by 38 in VN."}, "notes": ["The spectrum is that of independent particles, without local fields or spin–orbit coupling. The free electrons' damping isn't calculated, but taken as 0.1 eV. The transitions between bands are smeared by 0.1 eV, and their lifetimes, which would smooth peaks and dips, are left out.", "A reflectance is a flat surface's at normal incidence, and the colour is that of its mirror reflection in daylight. They and ε are means over polarisations. The film is free-standing and has that mean ε, and the sunlight is AM1.5G. The sphere is far smaller than the wavelength, and a value for a range is a mean over photon energy. The dip is the lowest clear local minimum from 390 to 750 nm, and its place is only rough.", "The lowest plasmon is taken as the first energy at which ε₁ rises through zero with an ε₂ under 2, or under 5 if that zero is sharp. The strongest peak of energy loss can lie far higher. Over 8 eV ε₁ often grazes zero, so the plasmon can be many eV wide, and another zero could have counted. Its energy hasn't been tested against measurement."], "values": {"unscreened_plasma_energy_of_free_electrons_eV": 10.98, "least_unscreened_plasma_energy_over_polarisations_eV": 10.59, "polarisation_of_plasmon_and_onset": "none, as they are those of the mean ε", "lowest_plasmon_eV": 13.56, "interband_onset_eV": null, "reflectance_percent": {"450 nm": 81, "550 nm": 72, "633 nm": 89, "650 nm": 92}, "permittivity_at_633_nm": {"ε1": -25, "ε2": 7.6}, "dip_in_reflectance": {"wavelength_nm": 560, "reflectance_percent": 71}, "interband_ε2": {"0.5 eV": 96, "0.75 eV": 25, "1 eV": 11, "1.25 eV": 5.9, "1.5 eV": 4.1, "2 eV": 7.0, "3 eV": 11, "5 eV": 1.4}, "plasmonic_quality_−ε1/ε2_at_633_nm": 3.3, "colour_CIELAB": {"L*": 90, "a*": 9, "b*": -3, "C*": 9}, "sunlight_absorbed_by_an_opaque_piece_percent": 10, "daylight_through_a_10_nm_film_percent": 19, "width_of_hyperbolic_range_eV": 0.0, "absorption_of_a_small_sphere_in_water_um2_per_um3": {"400 to 700 nm": 6.5, "700 to 1350 nm": 0.33}, "mean_interband_ε2_from_800_to_2500_nm": 19}, "structure": {"cell": {"a": 14.019, "b": 3.918, "c": 5.562, "beta": 101.65}, "sites": [["Zn", "2a", 0, 0, 0], ["Zn", "4i", 0.2003, 0, 0.6004], ["Zn", "4i", 0.4005, 0, 0.1994], ["Zn", "4i", 0.3998, 0, 0.6984], ["Al", "2c", 0, 0, 0.5], ["Al", "4i", 0.1984, 0, 0.1012]], "relaxed_in": "r²SCAN", "starting_structure": "a calculated one from the Alexandria database"}, "ground_state": {"method": "r²SCAN", "program": "dft", "energy_above_hull_meV_per_atom": 40, "magnetic_order": "none"}, "notes_on_the_results": {"notes": ["The free electrons' plasma energy is 10.98 eV (11.3 along b, 11.1 at 7° from c and 10.6 nearly perpendicular to the bc plane). With the transitions between bands, the lowest plasmon lies at 13.56 eV, where the mean ε₁ rises through zero and ε₂, with the free electrons' part, is 0.56.", "Up to 8 eV, the mean ε₂ of the transitions between bands has a local peak of 22 at 2.5 eV. It is already over 1 at 0.3 eV, the lowest energy that is looked at, so no onset is given. A clear window, in which it stays under 1 just above the plasmon, is looked for only where the plasmon lies under 5 eV.", "At 633 nm, depending on the polarisation, the reflectance runs from 86 to 93%, a contrast of 7 points.", "Between 0.5 and 5 eV, a small sphere of it in water absorbs with its most prominent peak at 2.16 eV, where its cross-section for each volume is 9.4 μm² per μm³ and ε is −14 + 13i for the polarisation that absorbs most. By 5 eV that cross-section has risen further, to 41. The sphere's plasmon needs ε₁ near −3.5 and a small ε₂."]}, "run_times": {"this_property": ["r²SCAN single point with independent-particle optics (10 atoms, 392 k-points, 196-point k-mesh for the optics, 96 bands, k·p interpolation between the k-points): 2.3 min on 4 vCPUs (AMD EPYC)."]}}